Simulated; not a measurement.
{"formula": "Ca2Zn2In", "space_group": "Cmmm", "property": "optical response and colour of a metal", "method": {"name": "r²SCAN", "program": "dft", "known_error": "In our tests on 21 metals, its reflectance near 633 nm missed the measured one by 4 percentage points in the median, but by 19 to 28 in copper, TiN and AuAl₂, and in an earlier test by 38 in VN."}, "notes": ["The spectrum is that of independent particles, without local fields or spin–orbit coupling. The free electrons' damping isn't calculated, but taken as 0.1 eV. The transitions between bands are smeared by 0.1 eV, and their lifetimes, which would smooth peaks and dips, are left out.", "A reflectance is a flat surface's at normal incidence, and the colour is that of its mirror reflection in daylight. They and ε are means over polarisations. The film is free-standing and has that mean ε, and the sunlight is AM1.5G. The sphere is far smaller than the wavelength, and a value for a range is a mean over photon energy. The dip is the lowest clear local minimum from 390 to 750 nm, and its place is only rough.", "The lowest plasmon is taken as the first energy at which ε₁ rises through zero with an ε₂ under 2, or under 5 if that zero is sharp. The strongest peak of energy loss can lie far higher. Over 8 eV ε₁ often grazes zero, so the plasmon can be many eV wide, and another zero could have counted. Its energy hasn't been tested against measurement."], "structure": {"cell": {"a": 4.433, "b": 14.193, "c": 3.824}, "sites": [["Ca", "4i", 0, 0.1248, 0], ["Zn", "4j", 0, 0.2962, 0.5], ["In", "2c", 0.5, 0, 0.5]], "relaxed_in": "r²SCAN", "starting_structure": "a calculated one from the Alexandria database"}, "values": {"unscreened_plasma_energy_of_free_electrons_eV": 5.48, "least_unscreened_plasma_energy_over_polarisations_eV": 3.3, "polarisation_of_plasmon_and_onset": "along c", "lowest_plasmon_eV": 11.58, "interband_onset_eV": null, "reflectance_percent": {"450 nm": 44, "550 nm": 51, "633 nm": 65, "650 nm": 69}, "permittivity_at_633_nm": {"ε1": -7.3, "ε2": 6.6}, "dip_in_reflectance": {"wavelength_nm": 460, "reflectance_percent": 44}, "interband_ε2": {"0.5 eV": 65, "0.75 eV": 41, "1 eV": 28, "1.25 eV": 29, "1.5 eV": 13, "2 eV": 6.5, "3 eV": 11, "5 eV": 3.8}, "plasmonic_quality_−ε1/ε2_at_633_nm": 1.1, "colour_CIELAB": {"L*": 78, "a*": 6, "b*": 8, "C*": 10}, "sunlight_absorbed_by_an_opaque_piece_percent": 30, "daylight_through_a_10_nm_film_percent": 45, "width_of_hyperbolic_range_eV": 0.0, "absorption_of_a_small_sphere_in_water_um2_per_um3": {"400 to 700 nm": 29, "700 to 1350 nm": 3.7}, "mean_interband_ε2_from_800_to_2500_nm": 33}, "ground_state": {"method": "r²SCAN", "program": "dft", "energy_above_hull_meV_per_atom": 28, "magnetic_order": "none"}, "notes_on_the_results": {"notes": ["The free electrons' plasma energy is 5.48 eV (6.0 along a, 3.3 along b and 6.6 along c). The plasmon is given for light polarised along c, where the crystal conducts best. That polarisation's ε₁ first rises through zero at 2.57 eV, but with an ε₂ of 7.4 that is too damped to count as a plasmon. The lowest zero that is sharp, or has little loss, is the plasmon at 11.58 eV.", "Up to 8 eV, the mean ε₂ of the transitions between bands has local peaks of 65 at 0.5 eV and 11 at 3.0 eV. For light polarised along c, the ε₂ of the transitions between bands is already over 1 at 0.3 eV, the lowest energy that is looked at, so no onset is given. A clear window, in which it stays under 1 just above the plasmon, is looked for only where the plasmon lies under 5 eV.", "At 633 nm, by axis, ε is −5.8 + 7.1i along a, −11 + 8.6i along b and −5.1 + 4.0i along c. Depending on the polarisation, it reflects 59% along a, 72% along b and 64% along c, a contrast of 12 points by the unrounded values.", "The absorption of a small sphere of it in water has no strong, clear peak between 0.5 and 5 eV, but rises to 127 μm² per μm³ by 5 eV. The sphere's plasmon needs ε₁ near −3.5 and a small ε₂.", "From 0.35 eV to 0.70 eV, ε₁ is negative for one polarisation and positive for another, and that is the widest of several such stretches. But to count as hyperbolic it has to be larger in size than ε₂ in both, and no such range is 0.05 eV wide. Within that stretch it comes nearest at 0.46 eV, where ε is −131 + 93i along a, 27 + 90i along b and −177 + 89i along c."]}, "run_times": {"this_property": ["r²SCAN single point with independent-particle optics (5 atoms, 480 k-points, 120-point k-mesh for the optics, 76 bands, k·p interpolation between the k-points): 41 s on 4 vCPUs (AMD EPYC)."]}}